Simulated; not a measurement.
{"series": "Ions by the loss of hmds from MCl3(hmds), in the gas", "what_changes": "the central atom, M", "about": "These values are gathered from the members' own records, and the series may have further members that aren't given here. A pair of members is compared in the methods that have both. The methods disagree on it if two put it in opposite orders, each by more than any stated margin, and it's otherwise too close to tell if one is within that margin. Signs are counted likewise. A percentage is null where the mean size is within the margin. Agreement between methods doesn't show that they're right.", "quantities": [{"quantity": "the threshold at 0 K of dissociative attachment, with the electron on what is lost, in eV", "methods_and_checks": ["A threshold is the least energy that an electron has to bring for the parts at rest, with no barrier or resonance calculated, and a negative one means that the step gives out energy. Single points in PySCF, in a triple-zeta basis with diffuse functions (quadruple zeta for CCSD(T)), on ωB97X-D3(BJ) structures, with a shared spin–orbit shift and, unless the value is vertical, zero-point energy. A member may never have been made. Each ion has the lowest form that any start reached. Other isomers weren't searched for, and may lie lower. Thresholds of attachment aren't checked against measurements."], "members": [{"member": "e⁻ + TiCl3(hmds) → TiCl3 + hmds⁻", "ωB97M-V": 0.96, "PBE0-D3(BJ)": 1.24, "r²SCAN-D4": 1.33, "B2GP-PLYP-D3(BJ)": 1.55}, {"member": "e⁻ + ZrCl3(hmds) → ZrCl3 + hmds⁻", "ωB97M-V": 2.03, "PBE0-D3(BJ)": 2.14, "r²SCAN-D4": 1.98, "B2GP-PLYP-D3(BJ)": 2.31}, {"member": "e⁻ + HfCl3(hmds) → HfCl3 + hmds⁻", "ωB97M-V": 2.46, "PBE0-D3(BJ)": 2.5, "r²SCAN-D4": 2.34, "B2GP-PLYP-D3(BJ)": 2.68}, {"member": "e⁻ + SiCl3(hmds) → SiCl3 + hmds⁻", "ωB97M-V": 2.31, "PBE0-D3(BJ)": 2.2, "r²SCAN-D4": 1.97, "B2GP-PLYP-D3(BJ)": 2.29}], "agreement": {"margin": 0.05, "all methods": {"on_each_member's_sign": {"agree": 4, "disagree": 0}, "on_each_pair's_order": {"agree": 5, "disagree": 0, "too_close_to_tell": 1}}, "PBE0-D3(BJ) against ωB97M-V": {"on_each_member's_sign": {"agree": 4, "disagree": 0}, "on_each_pair's_order": {"agree": 6, "disagree": 0}, "mean_difference": 0.08, "mean_absolute_difference_as_percent_of_the_mean_size": 7.0, "mean_absolute_difference_in_changes_between_members_as_percent_of_their_mean_size": 25.9}, "r²SCAN-D4 against ωB97M-V": {"on_each_member's_sign": {"agree": 4, "disagree": 0}, "on_each_pair's_order": {"agree": 5, "disagree": 0, "too_close_to_tell": 1}, "mean_difference": -0.035, "mean_absolute_difference_as_percent_of_the_mean_size": 11.3, "mean_absolute_difference_in_changes_between_members_as_percent_of_their_mean_size": 46.0}, "B2GP-PLYP-D3(BJ) against ωB97M-V": {"on_each_member's_sign": {"agree": 4, "disagree": 0}, "on_each_pair's_order": {"agree": 5, "disagree": 0, "too_close_to_tell": 1}, "mean_difference": 0.268, "mean_absolute_difference_as_percent_of_the_mean_size": 14.3, "mean_absolute_difference_in_changes_between_members_as_percent_of_their_mean_size": 39.5}}}, {"quantity": "the threshold at 0 K of dissociative ionisation, in eV", "methods_and_checks": ["A threshold is the least energy that an electron has to bring for the parts at rest, with no barrier or resonance calculated, and a negative one means that the step gives out energy. Single points in PySCF, in a triple-zeta basis with diffuse functions (quadruple zeta for CCSD(T)), on ωB97X-D3(BJ) structures, with a shared spin–orbit shift and, unless the value is vertical, zero-point energy. A member may never have been made. Each ion has the lowest form that any start reached. Other isomers weren't searched for, and may lie lower. The check that follows covers only the members that are marked as within it. On 16 measured thresholds of dissociative ionisation (of halomethanes, three hydrides and three carbonyls), ωB97M-V is off by a mean of 0.25 eV (2.1%), which passes the limit of 3% that was set beforehand, as do its trends."], "members": [{"member": "e⁻ + TiCl3(hmds) → TiCl3⁺ + hmds + 2 e⁻", "ωB97M-V": 12.74, "PBE0-D3(BJ)": 12.65, "r²SCAN-D4": 12.45, "B2GP-PLYP-D3(BJ)": 12.93}, {"member": "e⁻ + ZrCl3(hmds) → ZrCl3⁺ + hmds + 2 e⁻", "ωB97M-V": 12.52, "PBE0-D3(BJ)": 12.39, "r²SCAN-D4": 12.2, "B2GP-PLYP-D3(BJ)": 12.76}, {"member": "e⁻ + HfCl3(hmds) → HfCl3⁺ + hmds + 2 e⁻", "ωB97M-V": 12.84, "PBE0-D3(BJ)": 12.69, "r²SCAN-D4": 12.56, "B2GP-PLYP-D3(BJ)": 13.06}, {"member": "e⁻ + SiCl3(hmds) → SiCl3⁺ + hmds + 2 e⁻", "ωB97M-V": 12.67, "PBE0-D3(BJ)": 12.59, "r²SCAN-D4": 12.39, "B2GP-PLYP-D3(BJ)": 12.75}], "agreement": {"margin": 0.05, "all methods": {"on_each_member's_sign": {"agree": 4, "disagree": 0}, "on_each_pair's_order": {"agree": 4, "disagree": 0, "too_close_to_tell": 2}}, "PBE0-D3(BJ) against ωB97M-V": {"on_each_member's_sign": {"agree": 4, "disagree": 0}, "on_each_pair's_order": {"agree": 5, "disagree": 0, "too_close_to_tell": 1}, "mean_difference": -0.112, "mean_absolute_difference_as_percent_of_the_mean_size": 0.9, "mean_absolute_difference_in_changes_between_members_as_percent_of_their_mean_size": 24.3}, "r²SCAN-D4 against ωB97M-V": {"on_each_member's_sign": {"agree": 4, "disagree": 0}, "on_each_pair's_order": {"agree": 6, "disagree": 0}, "mean_difference": -0.292, "mean_absolute_difference_as_percent_of_the_mean_size": 2.3, "mean_absolute_difference_in_changes_between_members_as_percent_of_their_mean_size": 12.6}, "B2GP-PLYP-D3(BJ) against ωB97M-V": {"on_each_member's_sign": {"agree": 4, "disagree": 0}, "on_each_pair's_order": {"agree": 5, "disagree": 0, "too_close_to_tell": 1}, "mean_difference": 0.183, "mean_absolute_difference_as_percent_of_the_mean_size": 1.4, "mean_absolute_difference_in_changes_between_members_as_percent_of_their_mean_size": 49.5}}}, {"quantity": "the threshold at 0 K of dissociative attachment, with the electron on what remains, in eV", "methods_and_checks": ["A threshold is the least energy that an electron has to bring for the parts at rest, with no barrier or resonance calculated, and a negative one means that the step gives out energy. Single points in PySCF, in a triple-zeta basis with diffuse functions (quadruple zeta for CCSD(T)), on ωB97X-D3(BJ) structures, with a shared spin–orbit shift and, unless the value is vertical, zero-point energy. A member may never have been made. Each ion has the lowest form that any start reached. Other isomers weren't searched for, and may lie lower. Thresholds of attachment aren't checked against measurements."], "members": [{"member": "e⁻ + TiCl3(hmds) → TiCl3⁻ + hmds", "ωB97M-V": 1.39, "PBE0-D3(BJ)": 1.64, "r²SCAN-D4": 1.94, "B2GP-PLYP-D3(BJ)": 2.17}, {"member": "e⁻ + ZrCl3(hmds) → ZrCl3⁻ + hmds", "note": "The methods disagree on the spin of ZrCl3⁻: the triplet is lower in PBE0-D3(BJ), by up to 0.02 eV. The relaxed ZrCl3⁻ is taken as the singlet in every method. In the reference determinant of B2GP-PLYP-D3(BJ), ZrCl3⁻ is a mixture of spins (⟨S²⟩ is 0.62, against 0.00 for a pure singlet), which makes B2GP-PLYP-D3(BJ) less sure.", "ωB97M-V": 3.21, "PBE0-D3(BJ)": 3.29, "r²SCAN-D4": 3.15, "B2GP-PLYP-D3(BJ)": 3.64}, {"member": "e⁻ + HfCl3(hmds) → HfCl3⁻ + hmds", "ωB97M-V": 3.72, "PBE0-D3(BJ)": 3.74, "r²SCAN-D4": 3.68, "B2GP-PLYP-D3(BJ)": 3.97}, {"member": "e⁻ + SiCl3(hmds) → SiCl3⁻ + hmds", "ωB97M-V": 1.89, "PBE0-D3(BJ)": 1.85, "r²SCAN-D4": 1.72, "B2GP-PLYP-D3(BJ)": 2.07}], "agreement": {"margin": 0.05, "all methods": {"on_each_member's_sign": {"agree": 4, "disagree": 0}, "on_each_pair's_order": {"agree": 5, "disagree": 1}}, "PBE0-D3(BJ) against ωB97M-V": {"on_each_member's_sign": {"agree": 4, "disagree": 0}, "on_each_pair's_order": {"agree": 6, "disagree": 0}, "mean_difference": 0.0775, "mean_absolute_difference_as_percent_of_the_mean_size": 3.8, "mean_absolute_difference_in_changes_between_members_as_percent_of_their_mean_size": 11.2}, "r²SCAN-D4 against ωB97M-V": {"on_each_member's_sign": {"agree": 4, "disagree": 0}, "on_each_pair's_order": {"agree": 5, "disagree": 1}, "mean_difference": 0.07, "mean_absolute_difference_as_percent_of_the_mean_size": 8.0, "mean_absolute_difference_in_changes_between_members_as_percent_of_their_mean_size": 26.2}, "B2GP-PLYP-D3(BJ) against ωB97M-V": {"on_each_member's_sign": {"agree": 4, "disagree": 0}, "on_each_pair's_order": {"agree": 5, "disagree": 1}, "mean_difference": 0.41, "mean_absolute_difference_as_percent_of_the_mean_size": 16.1, "mean_absolute_difference_in_changes_between_members_as_percent_of_their_mean_size": 23.8}}}]}